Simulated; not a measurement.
{"formula": "Mg3Te2Se", "space_group": "Cc", "property": "point defect", "of": {"defect": "interstitial H"}, "method": {"name": "HSE06 supercell at one k-point, with the atoms held where r²SCAN+rVV10 left them after a search in PBEsol, and corrected for its size", "program": "VASP 6.6.1, with our DFT code for the band gap and the permittivities, and pydefect 0.10.1 for the correction", "known_error": "Hydrogen's levels were 0.09 eV from measured ones on average in eight semiconductors, though in wide gaps it came out deep where a shallow state is also seen."}, "notes": ["Charges from +1 to −1 were calculated, in a supercell of 48 atoms whose images lie 11.7 Å apart. There, at one mean-value k-point, away from Γ, VASP relaxed eleven defect structures with PBEsol, and then, with r²SCAN+rVV10, the best at each charge that the defect held. A relaxation stops, often at its first step in the second functional, once it is predicted to gain under 4 meV more in the first or 8 meV in the second, and that gain is counted. One that runs out of steps may have up to 50 meV left. The size correction (after Kumagai and Oba) uses a static permittivity of 7.1.", "Only its likeliest places were calculated, so a lower one may have been missed. Only the nearest neighbours are listed, so longer bonds may be left out.", "The remaining notes are on the crystal's structure and ground state.", "The gap in r²SCAN+rVV10 is typically 20 to 30% too narrow, by our tests.", "With spin–orbit coupling a gap in r²SCAN+rVV10 is usually too narrow, so it needn't be nearer the real one than the gap without."], "caution": "Some of these results are doubtful; see the notes after them.", "values": {"host_band_gap_eV": 3.2, "stable_charges": [1, -1], "transition_levels": [{"charges": "+1/-1", "above_valence_band_eV": 1.47, "below_conduction_band_eV": 1.74}]}, "structure": {"cell": {"a": 7.672, "b": 13.301, "c": 7.658, "beta": 109.33}, "sites": [["Mg", "4a", 0, 0.0735, 0], ["Mg", "4a", 0.0055, 0.239, 0.5225], ["Mg", "4a", 0.0302, 0.416, 0.023], ["Te", "4a", 0.3851, 0.0843, 0.1393], ["Te", "4a", 0.3874, 0.254, 0.6392], ["Se", "4a", 0.3868, 0.4202, 0.1406]], "relaxed_in": "r²SCAN+rVV10", "starting_structure": "a calculated one from the Alexandria database"}, "ground_state": {"method": "r²SCAN+rVV10", "program": "our DFT code", "energy_above_hull_meV_per_atom": 18, "magnetic_order": "none"}, "notes_on_the_results": {"notes": ["VASP then ran HSE06 on four of the defect's structures and on the perfect cell, with the atoms held. Those are the states that were stable in r²SCAN or might become so, and the hybrid hasn't tested any other charge. The valence-band top is the perfect cell's highest level, moved by r²SCAN's step from its k-point to the true top, and the gap of 3.2 eV is HSE06's by our DFT code. These values leave out spin–orbit coupling, which narrows the ground state's gap by 0.19 eV.", "As the Fermi level rises through the gap, the defect's charge goes from +1 to −1. (+1/−1) lies 1.47 eV above the valence-band top and 1.74 eV below the conduction-band bottom. It takes more than one electron at once (negative U), and there the charge 0 lies 0.60 eV higher.", "Counting from the valence-band top, the study from r²SCAN+rVV10's energies, in the same gap, has (+1/−1) at 1.41 eV.", "At a charge of +1, it has 1 Te at 1.74 Å. At a charge of −1, it has 3 Mg at 2.03 to 2.07 Å.", "HSE06 often makes so wide a gap too narrow, by a few tenths of an eV or, in the widest, by over 2 eV, so levels may lie further from one edge or both than is given, and one just inside the true gap may be missed."]}, "run_times": {"this_property": ["Our DFT code, r²SCAN single point, 2 runs (12 atoms): 9 s (3×3×3 k-mesh) and 24 s (5×5×5 k-mesh) on 4 vCPUs (AMD EPYC).", "Our DFT code, r²SCAN single point with band energies (12 atoms, 3×3×3 k-mesh, bands at 72 k-points): 13 s on 16 vCPUs (AMD EPYC).", "Our DFT code, r²SCAN single point with band energies (12 atoms, 3×3×3 k-mesh, bands at 13 k-points): 17 s on 4 vCPUs (AMD EPYC).", "Our DFT code, HSE06 single point with band energies (12 atoms, 20 k-points, bands at 2 k-points): 1.7 min on 16 vCPUs (AMD EPYC).", "Our DFT code, r²SCAN single point with band energies (12 atoms, 4×4×4 k-mesh, bands at 4 k-points): 24 s on 4 vCPUs (AMD EPYC).", "Our DFT code, r²SCAN DFPT Γ-point phonons, permittivity and Born charges with their ground state (12 atoms, 3×3×3 k-mesh, further k-points of its own for the field's response): 80 s on 16 vCPUs (AMD EPYC).", "pydefect, finite-size charge corrections, 22 runs: 2 to 4 s each on 4 vCPUs (AMD EPYC), summing to 63 s.", "Its runs, timed or not, include those on the perfect crystal, and the semilocal search for the defect's structures."]}}